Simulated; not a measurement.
{"formula": "MnCoSi", "space_group": "Pnma", "property": "barrier to an atom's migration", "of": {"atom": "Co", "mechanism": "interstitial", "path": "the easiest"}, "method": {"name": "r²SCAN in a supercell, on paths from nudged elastic bands in the learned potential PET-OMat", "program": "The DFT code, with UPET 0.3.1 and ASE 3.30 for the paths", "known_error": ""}, "notes": ["The barrier is the least energy, above the lowest form of one isolated interstitial, at which the hops that were found join into an endless path. The energy to make the interstitial, its binding to other defects, and zero-point motion are left out.", "The supercell has 48 atoms and repeats every 8.9 Å, with the crystal's lattice held. The interstitial is neutral, since the crystal is a metal.", "The potential's own figures, the hops' lengths and the size corrections come from structures that the learned potential PET-OMat relaxed and DFT didn't. The potential was trained on PBE.", "Each energy has its own size correction, for the strain between the defect and its periodic copies, which the potential finds in a cell of 288 atoms.", "The limiting hop is that of DFT's path, and needn't be the one that sets the potential's own barrier.", "For such a defect a potential can be much farther from DFT than for a simple ion in a salt. PET-OMat takes no spins as input, and learned mostly from parallel ones.", "The search follows a limited number of forms and hops, and can miss a lower path.", "Fixed settings of the search for hops, unless a run says otherwise: BFGS relaxes the defect's forms to 0.015 eV/Å or for 150 steps, whichever comes first. Each hop is first relaxed halfway along, in up to 5 of the roomiest ways past the atoms in between. Only hops that may bear on a barrier, and a few more, get a band, by one of those ways. Another way gets one only if its middle lies below that band's top, so a lower way can be missed. A band starts with 5 to 9 images between its ends, and has springs of 1 eV/Å² and the improved tangent. FIRE moves it to 0.3 eV/Å or for 25 steps, and then, with its top image climbing and looser limits for the others, to 0.04 eV/Å or for 80 steps. A band that passes a resting place is split there. A top image that hasn't settled is then moved on its own, by BFGS. A hop is given up if its ends relax to other places, if over 0.12 eV/Å is left on its top image, or if an atom jumps over 2.2 Å between images. In a larger cell BFGS relaxes each form and saddle to 0.01 eV/Å or for 110 steps, with a saddle kept from moving along its unstable mode, or along its band if none is found. It counts as lost there if its fastest atom's distance to one of its 4 nearest neighbours changes by over 0.3 Å. Any band still running 120 minutes into the search is stopped, and so is any relaxation at 180 minutes.", "Fixed settings of the denser bands in PET-OMat: up to 12 hops that still have no saddle, and may decide the easiest path or the barrier that was asked for, get such bands from two starts, and keep the lower. Those have 7 to 35 images between their ends, whatever number the run has set, and springs of 5 eV/Å². FIRE moves them whole for up to 250 steps, and only then do their top images climb, by BFGS. They are given up 220 minutes into the search, and in this potential the search's other two limits on time are 180 minutes longer than usual.", "Fixed settings of DFT's correction of a hop: it takes up to 10 quasi-Newton steps, which start from the potential's force constants and move no atom over 0.2 Å. They end once the next is predicted to change the energy by under 0.02 eV, or 0.06 after the last that is allowed, and that change is added. A saddle whose first forces reach 0.15 eV/Å (rms) is also tested by a step off it, if any step is left.", "The remaining notes are on the crystal's structure and ground state.", "r²SCAN can give a metal moments that are too large, or that the real one lacks, and can choose the wrong order.", "r²SCAN's large moments on Mn made several metals' volumes over 5% too large in our tests."], "structure": {"cell": {"a": 5.764, "b": 3.705, "c": 6.743}, "sites": [["Mn", "4c", 0.0165, 0.25, 0.1872], ["Co", "4c", 0.1615, 0.25, 0.5581], ["Si", "4c", 0.2757, 0.25, 0.8784]], "relaxed_in": "r²SCAN", "starting_structure": "a measured one from the Crystallography Open Database"}, "values": {"barrier_eV": 0.96, "path_crosses_the_crystal": "along a", "hops_calculated_in_DFT": [{"between": "form A and form B", "atoms_move_by_Å": [2.43, 1.88], "saddle_above_the_lowest_form_eV": 0.96}, {"between": "form A and form A", "atoms_move_by_Å": [2.43, 2.02], "saddle_above_the_lowest_form_eV": 0.96}, {"between": "form A and form A", "atoms_move_by_Å": [2.43, 2.02], "saddle_above_the_lowest_form_eV": 0.96}, {"between": "form B and form B", "length_Å": 2.04, "saddle_above_the_lowest_form_eV": 0.99}, {"between": "form A and form A", "length_Å": 1.95, "saddle_above_the_lowest_form_eV": 0.99}], "neighbours_of_the_atom_that_moves_farthest": {"at_the_limiting_saddle": "2 Co at 2.13 to 2.30 Å and 2 Si at 2.14 to 2.32 Å", "nearest_other_atom_there": "Mn at 2.27 Å"}, "size_correction_in_the_barrier_eV": 0.04, "by_the_learned_potential_alone": {"barrier_eV": 1.02, "energies_along_the_limiting_hop_without_size_correction_eV": [0.0, 1.1, 0.88, 0.42, 0.19, 0.17, 0.1], "limiting_hop_bows_by_Å": 0.5}}, "ground_state": {"method": "r²SCAN", "program": "dft", "energy_above_hull_meV_per_atom": 0, "magnetic_order": "ferromagnetic"}, "notes_on_the_results": {"notes": ["As the potential relaxes it, without DFT, the interstitial can rest in several forms. Form A is at (0.03, 0.54, 0.14), with 1 Mn at 1.99 Å, 3 Si at 2.13 to 2.42 Å and 2 Co at 2.25 to 2.43 Å. Form B, which is 0.18 eV higher, is at (0.01, 0.75, 0.06), with 3 Mn at 2.12 to 2.30 Å, 2 Si at 2.13 to 2.44 Å and 1 Co at 2.25 Å. Form C, which is 0.64 eV higher, is at (0.23, 0.25, 0.16), with 2 Mn at 1.98 to 2.30 Å, 3 Si at 2.15 to 2.34 Å and 2 Co at 2.26 Å.", "The path also needs 1 other kind of hop, with a lower saddle, which this calculation left to the potential.", "The supercell's net moment is 62.7 μB with the interstitial at rest, and 64.2 at the saddle, where the moving Co has 1.5. Each was started from one pattern of spins, and other states of the spins or orbitals, which weren't searched, could shift the barrier.", "On the potential's interstitial and saddle, r²SCAN found forces of 0.32 eV/Å (rms). Relaxing them in r²SCAN moved atoms by up to 0.16 Å. That took 2 steps for the interstitial and 3 steps for the saddle.", "Of 31 candidate hops, the potential has a finished band for 27. The search dropped 3 of the 31 beforehand, for lying over about 5 eV halfway or for sliding to another resting place. With no correction for the cell's size, it has the limiting hop's top at 1.10 eV. The lowest hops that this calculation left to the potential are one from form A to form B, of 0.92 Å, with its top at 0.15 eV; one from form B to form C, of 2.03 Å along ⟨101⟩, at 0.81 eV; one from form B to form C, in which 2 atoms move together, by 2.90 and 1.88 Å, at 1.15 eV. Those with no finished band include one from form C to form C, in which 2 atoms move, by 2.90 and 2.07 Å, whose roughly relaxed middle lies at 2.22 eV.", "Joining hops into one network in all three directions takes 0.99 eV, by a calculation that rests partly on structures which only the potential relaxed.", "In the supercell the potential has 1.02 eV for the saddle that limits its own easiest path, and on the same structures, with no atom moved, a second potential, MACE-MPA-0, has 0.95 eV."]}, "run_times": {"this_property": ["The learned potential PET-OMat, relaxations and nudged elastic bands for an interstitial's hops, then single points of the smaller cell in MACE-MPA-0 (49 atoms, at least 27 paths, minima and saddles relaxed again with 289 atoms): 2.7 h on 16 vCPUs (AMD EPYC).", "The learned potential PET-OMat, finite-difference Hessian to precondition DFT's steps, 6 runs (49 atoms): 19 to 34 s each on 4 vCPUs (AMD EPYC), summing to 2.8 min.", "r²SCAN single point, 2 runs (49 atoms, 105 k-points, spin-polarised): 4.2 min each on 16 vCPUs (AMD EPYC).", "r²SCAN single point, 24 runs (49 atoms, 105 k-points, spin-polarised): 2.1 to 4.8 min each on 16 vCPUs (AMD EPYC), summing to 84 min.", "Together these used 69 vCPU-hours."]}}